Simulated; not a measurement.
{"formula": "BiI3", "space_group": "P-31m", "property": "point defect", "of": {"defect": "Gd on Bi's site"}, "method": {"name": "HSE06 supercell at one k-point, with the atoms held where r²SCAN+rVV10 left them after a search in PBEsol, and corrected for its size, with the 4f electrons of Gd held in the core, as many as Gd³⁺ has", "program": "VASP 6.6.1, with our DFT code for the band gap and the permittivities, and pydefect 0.10.1 for the correction", "known_error": "This sort of defect wasn't checked systematically, but donors' levels deeper than 0.1 eV were 0.3 eV from measured ones on average, and anion vacancies' 0.5 eV; any level at which the 4f shell of Gd gains or loses an electron is missing, and so is any charge that needs one."}, "notes": ["Charges from +2 to −2 were calculated, in a supercell of 48 atoms whose images lie 13.0 Å apart. There, at one mean-value k-point, away from Γ, VASP relaxed 14 defect structures with PBEsol, and then, with r²SCAN+rVV10, the best at each charge that the defect held. A relaxation stops, often at its first step in the second functional, once it is predicted to gain under 4 meV more in the first or 8 meV in the second, and that gain is counted. One that runs out of steps may have up to 50 meV left. The size correction (after Kumagai and Oba) uses a static permittivity of 6.0 to 17.3 by axis.", "An electron that might trap itself beside it wasn't sought.", "The remaining notes are on the crystal's structure and ground state.", "Without spin–orbit coupling, the gap in r²SCAN+rVV10 of a compound of Pb, Bi or Po can be far wider than the real one, as it is in PbTe and Bi₂Te₃.", "With spin–orbit coupling a gap in r²SCAN+rVV10 is usually too narrow, so it needn't be nearer the real one than the gap without."], "caution": "Some of these results are doubtful; see the notes after them.", "values": {"stable_charges": null, "transition_levels": null}, "structure": {"cell": {"a": 7.532, "c": 7.001}, "sites": [["Bi", "2c", "1/3", "2/3", 0], ["I", "6k", 0.3336, 0, 0.2572]], "relaxed_in": "r²SCAN+rVV10", "starting_structure": "a calculated one from the Materials Project"}, "ground_state": {"method": "r²SCAN+rVV10", "program": "our DFT code", "energy_above_hull_meV_per_atom": 0, "magnetic_order": "none"}, "notes_on_the_results": {"notes": ["VASP then ran HSE06 on two of the defect's structures and on the perfect cell, with the atoms held. Those are the states that were stable in r²SCAN or might become so, and the hybrid hasn't tested any other charge. The valence-band top is the perfect cell's highest level, moved by r²SCAN's step from its k-point to the true top, and the gap of 2.9 eV is HSE06's by our DFT code. These values leave out spin–orbit coupling, which narrows the ground state's gap by 1.29 eV.", "Its levels in HSE06 aren't settled, since the study in r²SCAN, with self-interaction taken out, traps a hole on it, and the hybrid binds it less than that study does, and by under 0.6 eV if at all, on a structure from that study.", "Counting from the valence-band top, the study from r²SCAN+rVV10's energies, in the same gap, has (+1/0) at 0.36 eV. That study's energy at a charge of +1 isn't plain r²SCAN's, whose self-interaction tends to spread a carrier. The trapped hole's energy is taken from its orbital, as calculated in the same structure without that carrier. Not all of that study's levels are settled.", "These further numbers aren't settled. By HSE06's own states, at +1 and 0, (+1/0) lies 0.02 eV above the valence-band top."]}, "run_times": {"this_property": ["Our DFT code, r²SCAN single point, 2 runs (8 atoms): 8 s (36 k-points) and 12 s (150 k-points) on 4 vCPUs (AMD EPYC).", "Our DFT code, r²SCAN single point with band energies, 3 runs (8 atoms, 36 k-points): from 8 s (bands at 3 k-points) to 15 s (bands at 38 k-points) on 4 vCPUs (AMD EPYC), summing to 34 s.", "Our DFT code, HSE06 single point (8 atoms, 36 k-points): 43 s on 16 vCPUs (AMD EPYC).", "Our DFT code, r²SCAN single point with band energies (8 atoms, 4×4×4 k-mesh, bands at 4 k-points): 11 s on 4 vCPUs (AMD EPYC).", "Our DFT code, r²SCAN DFPT Γ-point phonons, permittivity and Born charges with their ground state (8 atoms, 4×4×4 k-mesh, further k-points of its own for the field's response): 37 s on 16 vCPUs (AMD EPYC).", "pydefect, finite-size charge corrections, 16 runs: 2 to 4 s each on 4 vCPUs, summing to 46 s.", "Its runs, timed or not, include those on the perfect crystal, and the semilocal search for the defect's structures."]}}